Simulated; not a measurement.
{"formula": "BaLaAgTe3", "space_group": "Cmcm", "property": "surface energy and band edges", "of": {"face": "(1 3 0)", "termination": "Ag, with BaTe at 0.54 Å beneath it as cut"}, "method": {"name": "r²SCAN+rVV10 on a slab, with HSE06 for the band edges that are marked so", "program": "dft", "known_error": "In our tests on ten faces, ionisation energies were on average 0.4 eV off in HSE06 and 0.8 in r²SCAN, and up to 1.1 and 1.7 too low (MgO), and seven faces' affinities 0.3 and 0.4 eV off on average, and up to 0.9 and 1.2; the surface energy is untested."}, "notes": ["The cut breaks 5.0 Ba–Te (3.46 to 3.57 Å), 3.3 La–Te (3.24 Å) and 1.7 Ag–Te (2.85 Å) bonds per nm², besides 3.3 Ag–La (3.77 Å) contacts, for the two new faces together.", "The slab is bare and stoichiometric. A learned potential (PET-OMat) chose its cut and starting positions, from which r²SCAN+rVV10 relaxed it, with its middle held. A reconstruction may have been missed.", "The remaining notes are on the crystal's structure and ground state.", "r²SCAN+rVV10 puts Cu's and Ag's filled d levels too high, so such a compound's gap is typically 0.6 to 1.1 eV too narrow, and can close.", "With spin–orbit coupling a gap in r²SCAN+rVV10 is usually too narrow, so it needn't be nearer the real one than the gap without."], "values": {"surface_energy_J_per_m2": 0.5, "ionisation_energy_eV": 4.4, "electron_affinity_eV": 3.11, "ionisation_energy_hse06_eV": 4.57, "electron_affinity_hse06_eV": 3.0, "gap_at_face_eV": 1.29, "tensile_surface_stress_averaged_over_directions_N_per_m": 0.5, "outer_atoms_move_out_from_slab_middle_A": {"Ag": -0.53}}, "structure": {"cell": {"a": 4.611, "b": 15.068, "c": 11.797}, "sites": [["Ag", "4c", 0, 0.4708, 0.25], ["Ba", "4c", 0, 0.7529, 0.25], ["La", "4a", 0, 0, 0], ["Te", "4c", 0, 0.0816, 0.25], ["Te", "8f", 0, 0.357, 0.0612]], "relaxed_in": "r²SCAN+rVV10", "starting_structure": "a calculated one from the Alexandria database", "slab": {"atoms": 72, "thickness_A": 20.4, "surface_cell": {"a": 10.23, "b": 11.8, "gamma": 90.0}}}, "ground_state": {"method": "r²SCAN+rVV10", "program": "dft", "energy_above_hull_meV_per_atom": 0, "magnetic_order": "none"}, "notes_on_the_results": {"notes": ["The values leave out spin–orbit coupling, which takes the crystal's gap from 1.29 to 1.07 eV, and can move both band edges."]}, "run_times": {"this_property": ["The learned potential PET-OMat, first guess at the structure, which DFT may not use (12 atoms): 10 s on 4 vCPUs (AMD EPYC).", "The learned potential PET-OMat, screening and relaxations of candidate slabs, 3 runs (at most 128 atoms): from 58 s (1 face) to 7.6 min (14 faces) on 16 vCPUs (AMD EPYC), summing to 9.8 min.", "r²SCAN+rVV10 relaxation in a fixed cell, 6 runs (cell with vacuum): from 27 s (24 atoms, 8 k-points, 5 steps) to 80 s (72 atoms, 4 k-points, 5 steps) on 16 vCPUs (AMD EPYC), summing to 4.9 min.", "r²SCAN+rVV10 single point, 7 runs (cell with vacuum): from 15 s (36 atoms, 3 k-points) to 51 s (72 atoms, 4 k-points) on 16 vCPUs (AMD EPYC), summing to 3.6 min.", "r²SCAN+rVV10 single point, 5 runs: from 18 s (12 atoms, 32 k-points) to 52 s (24 atoms, 10 k-points, cell with vacuum) on 4 vCPUs (AMD EPYC), summing to 2.5 min.", "r²SCAN+rVV10 single point with band energies, 3 runs (cell with vacuum): from 48 s (36 atoms, 10 k-points, bands at 18 k-points) to 2.6 min (72 atoms, 4 k-points, bands at 12 k-points) on 16 vCPUs (AMD EPYC), summing to 5.5 min.", "r²SCAN+rVV10 single point with band energies, 2 runs (12 atoms, bands at 1 k-point): 11 s (24 k-points) and 14 s (48 k-points) on 4 vCPUs (AMD EPYC).", "HSE06 single point (12 atoms, 48 k-points): 19 s on 32 vCPUs (AMD EPYC).", "HSE06 single point, 3 runs (cell with vacuum): from 67 s (24 atoms, 6 k-points) to 3.4 min (48 atoms, 4 k-points) on 16 vCPUs (AMD EPYC), summing to 6.0 min.", "Together these used 8.3 vCPU-hours.", "These runs were for 3 cuts of its faces together."]}}